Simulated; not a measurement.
{"formula": "Cu2GaAlSe4", "space_group": "I-42m", "property": "quasiparticle band gap", "method": {"name": "G₀W₀ from r²SCAN with the DFT code's correction for the incomplete basis, without phonons or spin–orbit coupling, but for the values that name the coupling", "program": "The DFT code, with the basis correction from", "known_error": "In our tests on 40 compounds of Cu, G₀W₀ from r²SCAN with the basis correction and the self-energy's diagonal alone missed 26 measured band gaps by 0.3 eV on average (by 14% in the median) and by 0.8 at worst, and was too wide in 6 and too narrow in 20. It lay from 0.19 eV below to 0.78 eV above the 14 measured optical gaps, which excitons can lower, and differed from them by 7% in the median. Spin–orbit coupling was included in those tests."}, "notes": ["For the gap with spin–orbit coupling, each band edge is moved as the coupling moves it in r²SCAN."], "structure": {"cell": {"a": 5.542, "c": 11.294}, "sites": [["Cu", "4d", 0, 0.5, 0.25], ["Ga", "2a", 0, 0, 0], ["Al", "2b", 0, 0, 0.5], ["Se", "8i", 0.2481, 0.2481, 0.3728]], "relaxed_in": "r²SCAN", "starting_structure": "a calculated one from the Alexandria database"}, "values": {"band_gap_eV": 1.45, "gap_type": "direct", "valence_top_at": "Γ", "conduction_bottom_at": "Γ", "least_direct_gap_eV": 1.45, "numerical_error_eV": 0.25, "quasiparticle_weight_at_valence_top": 0.72, "quasiparticle_weight_at_conduction_bottom": 0.79, "gap_between_the_same_states_in_r²SCAN_eV": 0.62, "gap_between_the_same_states_with_bare_exchange_eV": 8.8, "band_gap_with_spin_orbit_eV": 1.42, "least_direct_gap_with_spin_orbit_eV": 1.42}, "measured": ["Measured on CuAl0.5Ga0.5Se2 (alloy): band gap 2.21 eV (single crystal, 10 K, from A exciton series, wavelength-modulated reflectivity)."], "ground_state": {"method": "r²SCAN", "program": "dft", "energy_above_hull_meV_per_atom": 13, "band_gap_eV": 0.62, "magnetic_order": "none"}, "notes_on_the_results": {"notes": ["On 288 k-points, with the screening and the empty bands cut off at 100 eV, G₀W₀'s gap is an unconverged 1.07 eV between the final edge states. Extrapolating the mesh, from 75 and 288 points, changes that by +0.02 eV. The DFT code's own correction for the incomplete basis, taken from two further runs on 75 k-points, one without it and one with it and with the program's own choice of bands and screening cutoff, changes it by +0.36 eV. The numerical error is about ±0.25 eV, mostly from the basis. The basis's share of that error isn't measured for this crystal, but is taken as 40% of the correction, and at least 0.25 eV.", "The compact d levels of Cu converge very slowly with the basis in GW, so where they form a band edge, the gap rests on the DFT code's correction for that basis, and may be off by a few tenths of an eV.", "As is usual, this G₀W₀ takes only the self-energy's diagonal, and linearises the quasiparticle equation. The weights Z are from the runs without the basis correction.", "The DFT code gives the quasiparticle levels and their correction for the basis, and our own scripts extrapolate them in k-points and interpolate them onto a denser mesh of k-points.", "The remaining notes are on the crystal's structure and ground state.", "Another structure of this formula, one from the Materials Project in space group I-4, lies 12 meV per atom below the crystal."]}, "run_times": {"this_property": ["G₀W₀@r²SCAN quasiparticle energies with their ground state (8 atoms, 32 k-points, 453 bands, 100 eV screening cutoff): 29 s on 4 vCPUs (AMD EPYC).", "G₀W₀@r²SCAN quasiparticle energies with their ground state (8 atoms, 75 k-points, 453 bands, 100 eV screening cutoff): 23 s on 16 vCPUs (AMD EPYC).", "G₀W₀@r²SCAN quasiparticle energies with their ground state (8 atoms, 288 k-points, 453 bands, 100 eV screening cutoff): 62 s on 60 vCPUs (Intel Xeon).", "r²SCAN single point with band energies, 2 runs (8 atoms, 147 k-points): 9 s (bands at 11 k-points) and 15 s (bands at 31 k-points) on 4 vCPUs (AMD EPYC).", "G₀W₀@r²SCAN quasiparticle energies without the basis correction, with their ground state (8 atoms, 75 k-points, 453 bands, 100 eV screening cutoff): 2.0 min on 4 vCPUs (Intel Xeon).", "G₀W₀@r²SCAN quasiparticle energies with the basis correction, with their ground state (8 atoms, 75 k-points, 297 bands, 100 eV screening cutoff): 1.9 min on 4 vCPUs (Intel Xeon).", "r²SCAN+SOC single point with band energies (8 atoms, 5×5×5 k-mesh, with a search for the band edges over many further k-points): 14 s on 16 vCPUs (AMD EPYC).", "Together these used 91 vCPU-minutes."]}}